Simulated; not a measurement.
{"material": "amorphous SiO₂/largely crystalline HfO₂ with an oxide layer of 50% C and 50% Sr", "family": "dipole layers between amorphous silica and largely crystalline hafnia", "design": {"dopant": "C", "codopant": "Sr", "share": 50}, "added_cations_1e14_per_cm2": {"C": 3.63, "Sr": 3.63}, "method": "Learned potentials made this structure. NEP89 quenched the two films, and PET-MAD relaxed them, and then, with every mass set to 25 u, melted the middle of the stack at 5000 K, held it at 3200 K for 4.5 ps, cooled it to 1400 K in 9 ps and then to 100 K, and relaxed it. r²SCAN at 500 eV (PAW, Γ point, dipole correction) then relaxed it for up to 12 steps, towards 0.12 eV/Å. Atoms tagged 0 stayed where the potentials put them, and those tagged 2 moved as one body. The undoped stacks' and crystalline oxides' values were calculated beforehand in the DFT code, with the same PAW files. A threshold shift is the vacuum step of a blank, which is the same stack with a layer of HfO₂, less this stack's. In trials with C alone, no chain of bonds joined the silica to the hafnia in 12 of 16 cells. The shift of such a cell is that of two separate faces with the oxide between them, and not of a bonded gate stack. About half of the carbon was free CO₂.", "check_against_measurements": "This method missed its check: for six elements, differences between mean shifts were 0.32 V off, where 0.25 was allowed and predicting no change gives 0.44. That supports a large change's direction, and not its size. The other quantities are unchecked. No measured shift was compared for C. Measured with Sr alone, in other stacks: the most negative of five caps of unknown dose (Kirsch et al., Applied Physics Letters, 2008), whose shifts were 0.25 to 0.6 V in size (Sivasubramani et al., VLSI Symposium 2007).", "limits": "There is no silicon channel, gate metal or fixed charge, and the layer was put at the interface by hand. The potentials have no explicit long-range electrostatics. PET-MAD's energies favour large dipoles more than r²SCAN's do, so it probably exaggerates differences between layers. The slab's free faces can set its gap. The melt's height is fixed by an assumed volume for each oxide, which the added thickness mostly repeats.", "note": "This is one small glass. Its step scatters from glass to glass by 0.6 to 1.2 V, depending on the layer, so only the mean of many is a prediction. A state's shares are as the DFT code divides it among the atoms, and another division would give other shares.", "zero_of_the_shifts": "The blank only adds HfO₂ to HfO₂, which should shift nothing, yet its vacuum step lies 0.26 ± 0.05 V from that of the stack with no layer, for an unknown cause. So the zero of these shifts is unsure by about that much, and those from the blank were mostly more negative than the measured ones.", "threshold_shift_of_all_cells_V": {"mean": -0.908, "standard_error": 0.102, "cells": 125, "mean_from_the_stack_with_no_layer": -0.639}, "r2SCAN": {"vacuum_step_hafnia_less_silica_eV": -0.505, "slab_gap_eV": 4.045, "highest_filled_state_shares": {"O": 0.95, "Si": 0.0, "Hf": 0.05, "Sr": 0.0, "C": 0.0}, "lowest_empty_state_shares": {"O": 0.37, "Si": 0.01, "Hf": 0.55, "Sr": 0.01, "C": 0.07}, "threshold_shift_V": -1.079, "largest_force_left_eV_per_angstrom": 0.068, "dopants": {"C": {"effective_coordination_number": 2.71, "oxygen_bond_angstrom": 1.252, "share_of_its_oxygens_on_Si": 0.0, "share_of_its_oxygens_on_Hf": 0.73}, "Sr": {"effective_coordination_number": 5.45, "oxygen_bond_angstrom": 2.512, "share_of_its_oxygens_on_Si": 0.09, "share_of_its_oxygens_on_Hf": 0.77}}, "Si_O_Si_bridges": 48, "oxygens_on_one_Si": 1, "O_O_bonds": 0}, "structure_from_the_learned_potentials": {"cell_angstrom": [10.5, 10.5, 30.0], "elements": "O O Si O O O O Si O O O Si O O O Si O Si Si O O O O O O O Si O Si Si O O O Si O O Si O Si O Si O O O O Si O O Si O Si O O O O Si O O Si O O Si Si O O Si Si O Si Si O O O Hf O Hf O Hf Hf Hf Hf Hf O O O O O Hf O O O O O O O Hf O Hf O Hf O Hf O O Hf O Hf O Hf O O O Hf O O O O Hf O O O O O Hf O Hf Hf O O O Hf O Hf O O O O Hf O Hf O O O O O Sr O O O Sr Sr C C Sr O C O C O O O O O O", "tags": "01110110011110011111010011011001010100000110011000001100011110110000110111122212122222121112121122212221112212111122212212121121121111112222212111111111111111111111", "positions_angstrom": [[8.967, 6.445, 8.396], [7.665, 0.766, 12.987], [1.369, 3.36, 12.052], [5.121, 6.63, 10.027], [9.405, 0.626, 8.282], [8.512, 5.917, 12.705], [9.234, 4.909, 10.483], [9.169, 3.607, 6.527], [5.308, 5.463, 5.568], [4.304, 3.512, 14.502], [10.138, 10.256, 12.85], [7.721, 7.241, 12.124], [3.726, 7.742, 11.858], [7.286, 8.563, 8.159], [1.901, 3.538, 7.809], [0.896, 0.302, 11.995], [8.527, 10.325, 10.756], [2.024, 4.347, 9.185], [9.704, 10.283, 9.623], [2.911, 9.413, 9.907], [4.008, 9.13, 7.648], [3.597, 4.725, 9.364], [6.119, 5.39, 8.001], [0.86, 5.498, 9.069], [4.676, 10.302, 11.584], [6.114, 1.542, 16.371], [3.455, 10.267, 8.644], [8.403, 3.161, 12.087], [3.402, 9.279, 11.451], [6.698, 5.622, 6.449], [3.082, 10.198, 5.487], [0.534, 0.286, 10.403], [2.336, 0.606, 7.82], [8.598, 10.098, 12.374], [7.866, 4.524, 6.102], [1.117, 1.827, 12.466], [9.377, 0.523, 6.655], [7.292, 7.122, 6.093], [1.704, 3.716, 6.206], [3.676, 7.601, 5.353], [1.979, 0.696, 6.225], [2.173, 9.874, 12.338], [6.166, 7.071, 12.433], [3.804, 6.419, 7.533], [4.608, 0.813, 9.167], [4.257, 3.583, 12.835], [6.457, 1.728, 10.853], [8.884, 2.026, 6.203], [8.414, 7.812, 9.07], [9.402, 3.874, 8.112], [4.685, 5.792, 8.724], [0.396, 0.261, 6.078], [1.55, 3.456, 10.457], [2.574, 3.948, 12.914], [2.661, 4.949, 5.643], [9.754, 5.168, 9.017], [0.123, 4.007, 5.845], [0.144, 4.316, 12.641], [7.175, 2.138, 12.253], [4.645, 5.066, 12.176], [7.893, 7.438, 10.54], [7.172, 8.71, 6.526], [9.152, 4.578, 12.029], [4.096, 2.39, 11.616], [8.358, 9.813, 6.157], [4.127, 9.036, 6.032], [3.829, 6.07, 5.95], [2.122, 2.226, 5.649], [4.856, 6.576, 11.635], [4.915, 1.218, 10.773], [5.762, 9.239, 5.86], [9.757, 8.73, 9.177], [9.178, 5.234, 18.616], [6.144, 3.186, 15.29], [2.362, 9.264, 18.852], [3.839, 9.422, 23.112], [0.338, 5.541, 24.592], [2.086, 1.586, 24.216], [4.081, 8.309, 19.289], [7.335, 4.178, 23.122], [5.826, 6.818, 16.202], [2.088, 6.838, 24.22], [9.077, 5.589, 22.641], [7.339, 7.986, 24.647], [9.075, 0.338, 22.629], [0.337, 7.984, 24.643], [0.272, 9.491, 21.045], [0.337, 4.175, 23.118], [9.009, 1.807, 16.809], [5.889, 7.504, 20.191], [7.287, 9.875, 20.95], [5.59, 8.308, 22.832], [6.955, 5.237, 15.578], [2.086, 5.588, 22.637], [5.234, 7.947, 17.683], [2.03, 5.222, 20.346], [7.334, 2.733, 24.645], [7.336, 9.424, 23.112], [9.084, 3.062, 22.829], [8.794, 5.621, 16.752], [9.086, 8.308, 22.828], [0.336, 9.423, 23.114], [7.331, 0.291, 24.587], [0.229, 4.301, 21.0], [7.148, 8.452, 18.872], [8.673, 7.634, 19.817], [9.083, 1.588, 24.215], [5.585, 3.062, 22.831], [1.969, 0.006, 20.428], [5.588, 5.59, 22.639], [3.47, 1.354, 20.295], [3.955, 9.469, 20.984], [7.175, 1.278, 18.085], [6.098, 5.287, 18.526], [3.838, 0.288, 24.585], [2.088, 3.059, 22.826], [0.337, 2.732, 24.638], [9.128, 0.155, 20.404], [5.584, 0.339, 22.627], [3.837, 7.983, 24.643], [7.362, 4.825, 20.961], [2.087, 8.309, 22.828], [8.429, 10.022, 18.471], [5.588, 6.837, 24.225], [5.754, 10.105, 18.856], [9.299, 5.862, 20.516], [5.585, 1.584, 24.215], [0.66, 6.66, 20.083], [3.938, 4.358, 20.999], [0.329, 0.291, 24.585], [5.338, 0.63, 20.564], [5.823, 2.115, 19.33], [5.536, 5.566, 20.565], [10.405, 6.496, 16.289], [8.406, 1.821, 19.697], [6.091, 2.936, 13.162], [7.334, 5.542, 24.603], [9.086, 6.839, 24.224], [3.834, 2.731, 24.645], [3.837, 4.175, 23.119], [2.084, 0.336, 22.632], [3.536, 6.522, 19.731], [3.837, 5.541, 24.594], [7.655, 7.35, 17.099], [7.254, 3.6, 17.612], [0.195, 8.129, 18.273], [8.185, 8.608, 12.855], [3.83, 6.162, 15.865], [8.23, 2.792, 14.953], [10.282, 3.06, 18.767], [3.602, 2.571, 18.293], [9.018, 2.742, 15.941], [3.669, 7.14, 14.97], [1.544, 5.144, 15.054], [2.504, 1.02, 16.398], [1.855, 0.074, 16.237], [2.594, 7.319, 14.407], [6.172, 4.256, 17.788], [1.19, 9.642, 16.078], [0.524, 0.962, 19.526], [4.773, 7.836, 14.775], [5.143, 3.991, 17.058], [1.95, 4.16, 18.724], [9.854, 3.751, 16.122]]}, "structure_after_r2SCAN": {"cell_angstrom": [10.5, 10.5, 30.0], "elements": "O O Si O O O O Si O O O Si O O O Si O Si Si O O O O O O O Si O Si Si O O O Si O O Si O Si O Si O O O O Si O O Si O Si O O O O Si O O Si O O Si Si O O Si Si O Si Si O O O Hf O Hf O Hf Hf Hf Hf Hf O O O O O Hf O O O O O O O Hf O Hf O Hf O Hf O O Hf O Hf O Hf O O O Hf O O O O Hf O O O O O Hf O Hf Hf O O O Hf O Hf O O O O Hf O Hf O O O O O Sr O O O Sr Sr C C Sr O C O C O O O O O O", "tags": "01110110011110011111010011011001010100000110011000001100011110110000110111122212122222121112121122212221112212111122212212121121121111112222212111111111111111111111", "positions_angstrom": [[8.967, 6.445, 8.396], [7.596, 0.797, 12.991], [1.302, 3.389, 12.012], [5.1, 6.665, 10.005], [9.405, 0.626, 8.282], [8.455, 5.942, 12.69], [9.206, 4.919, 10.471], [9.169, 3.607, 6.527], [5.308, 5.463, 5.568], [4.112, 3.506, 14.397], [10.085, 10.336, 12.86], [7.68, 7.281, 12.116], [3.675, 7.76, 11.836], [7.286, 8.563, 8.159], [1.901, 3.538, 7.809], [0.86, 0.343, 12.007], [8.494, 10.363, 10.755], [2.013, 4.34, 9.186], [9.682, 10.301, 9.637], [2.887, 9.431, 9.903], [4.008, 9.13, 7.648], [3.584, 4.73, 9.367], [6.119, 5.39, 8.001], [0.86, 5.498, 9.069], [4.619, 10.333, 11.596], [5.817, 1.636, 16.283], [3.455, 10.267, 8.644], [8.302, 3.192, 12.06], [3.355, 9.303, 11.455], [6.698, 5.622, 6.449], [3.082, 10.198, 5.487], [0.501, 0.322, 10.416], [2.336, 0.606, 7.82], [8.552, 10.148, 12.374], [7.866, 4.524, 6.102], [1.111, 1.864, 12.481], [9.377, 0.523, 6.655], [7.292, 7.122, 6.093], [1.704, 3.716, 6.206], [3.676, 7.601, 5.353], [1.979, 0.696, 6.225], [2.119, 9.892, 12.328], [6.122, 7.141, 12.417], [3.804, 6.419, 7.533], [4.608, 0.813, 9.167], [4.157, 3.627, 12.744], [6.401, 1.736, 10.856], [8.884, 2.026, 6.203], [8.414, 7.812, 9.07], [9.402, 3.874, 8.112], [4.685, 5.792, 8.724], [0.396, 0.261, 6.078], [1.464, 3.427, 10.41], [2.506, 4.096, 12.759], [2.661, 4.949, 5.643], [9.754, 5.168, 9.017], [0.123, 4.007, 5.845], [0.054, 4.306, 12.628], [7.085, 2.166, 12.264], [4.648, 5.099, 12.13], [7.868, 7.445, 10.531], [7.172, 8.71, 6.526], [9.07, 4.592, 12.012], [4.012, 2.422, 11.539], [8.358, 9.813, 6.157], [4.127, 9.036, 6.032], [3.829, 6.07, 5.95], [2.122, 2.226, 5.649], [4.823, 6.616, 11.614], [4.864, 1.235, 10.765], [5.762, 9.239, 5.86], [9.745, 8.741, 9.206], [8.817, 5.389, 18.519], [5.914, 3.276, 15.232], [1.993, 9.428, 18.729], [3.466, 9.594, 23.009], [-0.035, 5.713, 24.489], [1.713, 1.757, 24.112], [3.709, 8.474, 19.177], [6.962, 4.35, 23.019], [5.438, 6.872, 16.18], [1.715, 7.01, 24.117], [8.704, 5.76, 22.537], [6.966, 8.158, 24.544], [8.702, 0.509, 22.526], [-0.036, 8.156, 24.539], [-0.095, 9.652, 20.94], [-0.036, 4.347, 23.014], [8.726, 1.947, 16.751], [5.518, 7.66, 20.085], [6.915, 10.047, 20.844], [5.217, 8.48, 22.728], [6.643, 5.37, 15.48], [1.713, 5.759, 22.533], [4.863, 8.102, 17.577], [1.679, 5.38, 20.247], [6.962, 2.905, 24.541], [6.964, 9.596, 23.009], [8.711, 3.234, 22.725], [8.442, 5.776, 16.662], [8.713, 8.48, 22.725], [-0.037, 9.595, 23.01], [6.958, 0.463, 24.483], [-0.135, 4.458, 20.891], [6.782, 8.597, 18.782], [8.307, 7.791, 19.726], [8.71, 1.759, 24.111], [5.212, 3.233, 22.727], [1.602, 0.16, 20.32], [5.215, 5.762, 22.535], [3.098, 1.511, 20.176], [3.584, 9.632, 20.872], [6.829, 1.396, 18.013], [5.711, 5.451, 18.377], [3.466, 0.46, 24.482], [1.716, 3.23, 22.722], [-0.036, 2.903, 24.534], [8.767, 0.316, 20.317], [5.211, 0.51, 22.523], [3.464, 8.154, 24.539], [6.984, 4.985, 20.85], [1.714, 8.48, 22.725], [8.067, 10.165, 18.383], [5.216, 7.009, 24.122], [5.395, 10.258, 18.758], [8.941, 6.02, 20.423], [5.212, 1.756, 24.112], [0.294, 6.81, 19.988], [3.574, 4.53, 20.896], [-0.044, 0.462, 24.482], [4.967, 0.788, 20.464], [5.46, 2.265, 19.222], [5.172, 5.731, 20.467], [10.042, 6.664, 16.189], [8.06, 1.977, 19.59], [5.966, 2.965, 13.116], [6.961, 5.713, 24.499], [8.713, 7.01, 24.121], [3.461, 2.902, 24.541], [3.464, 4.346, 23.016], [1.711, 0.507, 22.529], [3.158, 6.696, 19.622], [3.464, 5.712, 24.491], [7.278, 7.465, 17.027], [6.896, 3.75, 17.497], [-0.182, 8.283, 18.194], [8.166, 8.644, 12.837], [3.416, 6.275, 15.772], [7.988, 2.921, 14.875], [9.954, 3.228, 18.691], [3.227, 2.7, 18.167], [8.75, 2.882, 15.887], [3.32, 7.259, 14.869], [1.16, 5.352, 14.954], [1.397, 1.602, 16.443], [0.82, 0.596, 16.32], [2.255, 7.493, 14.3], [5.805, 4.393, 17.665], [0.261, 10.098, 16.163], [0.165, 1.107, 19.405], [4.458, 7.889, 14.682], [4.787, 4.111, 16.93], [1.616, 4.32, 18.62], [9.556, 3.906, 16.08]]}, "run_times": ["melt and quench of 2 cells with the learned potential PET-MAD, 64 runs (164 atoms): 3,120 to 6,365 s each on 4 vCPUs (AMD EPYC, Intel Xeon).", "r²SCAN relaxation, 126 runs (164 atoms): 110 to 1,113 s each on 16 vCPUs (AMD EPYC, Intel Xeon).", "HSE06 single point, 4 runs (164 atoms): 417 to 576 s each on 16 vCPUs (AMD EPYC)."]}